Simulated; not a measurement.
{"formula": "Sr3Mn2Cu2Sb4", "space_group": "P-3m1", "property": "Bader charges", "method": {"name": "r²SCAN+rVV10, with Bader's analysis of the density", "program": "our DFT code", "known_error": "In our tests on over 100 crystals, our DFT code's and VASP's mean charges of an element differed by 0.01 e in the median, and by about 0.3 e at most, in perchlorates, where our DFT code's match a calculation with all the electrons."}, "notes": ["Sites are numbered by element in the order of the structure's list, and are given only where an element's atoms differ by 0.05 e or more.", "A Bader charge is not an oxidation state: in a salt it's usually smaller, and in an alloy it also counts how the atoms share the space.", "Our own script averages the atoms' charges, and gives any maximum of the density on a bond between two like atoms of a non-metal or metalloid to those atoms.", "The values leave out spin–orbit coupling.", "The remaining notes are on the crystal's structure and ground state.", "r²SCAN+rVV10 can choose the wrong magnetic order, or give one to a crystal that really has none."], "caution": "The crystal's structure or ground state is in some doubt; see the notes after the results.", "structure": {"cell": {"a": 4.517, "c": 16.543}, "sites": [["Sr", "1a", 0, 0, 0], ["Sr", "2c", 0, 0, 0.2651], ["Mn", "2d", "1/3", "2/3", 0.4464], ["Cu", "2d", "1/3", "2/3", 0.8662], ["Sb", "2d", "1/3", "2/3", 0.1325], ["Sb", "2d", "1/3", "2/3", 0.61]], "relaxed_in": "r²SCAN+rVV10", "starting_structure": "a calculated one from the Alexandria database"}, "values": {"mean_charges_e": {"Sr": 1.42, "Mn": 0.73, "Cu": -0.26, "Sb": -1.3}, "charges_of_unlike_sites_e": {"Sb1": -1.17, "Sb2": -1.43}, "mean_basin_volumes_Å3": {"Sr": 19.9, "Mn": 17.0, "Cu": 20.1, "Sb": 39.6}}, "ground_state": {"method": "r²SCAN+rVV10", "program": "our DFT code", "energy_above_hull_meV_per_atom": 1, "magnetic_order": "antiferromagnetic"}, "notes_on_the_results": {"notes": ["The remaining notes are on the crystal's structure and ground state.", "Calculated moments can open a gap as narrow as this crystal's in one that is really a metal, as r²SCAN's do in TaSe₂, though a real gap may also be wider."]}, "run_times": {"this_property": ["Our DFT code, r²SCAN+rVV10 single point with Bader charges (22 atoms, 225 k-points, spin-polarised): 33 s on 16 vCPUs (AMD EPYC)."]}}